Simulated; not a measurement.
{"formula": "Cu2PdSiSe4", "space_group": "I-42m", "property": "relaxed structure and formation energy", "method": {"name": "r²SCAN", "program": "dft", "known_error": "On compounds other than oxides and halides in our tests, it missed measured formation enthalpies by 0.06 eV per atom and volumes by 1.6% on average. Its competing phases and elements may have used any of our builds. Put on one zero, their energies agreed within 0.13 meV per atom in nine of ten, but about one magnetic run in fifty ended in another state."}, "notes": ["A learned potential took the relaxation's first steps, and DFT finished it. No distortion of lower symmetry was looked for, except any that an order of spins or orbitals brings, so the crystal may be unstable against one.", "The hull is built from a list of measured and predicted phases of these elements, in the same method. Most of those were relaxed by a learned potential and then loosely by DFT, which in a few left the potential's cell as it was.", "In our tests the cohesive energies of 22 transition metals missed by 0.4 eV per atom on average, and a compound carries its elements' errors in proportion.", "The states at the Fermi level are averaged over about 0.1 eV.", "Our list of phases has no other structure of this formula, so none was compared."], "values": {"formation_energy_eV_per_atom": -0.303, "energy_above_hull_meV_per_atom": 90, "cohesive_energy_eV_per_atom": 3.64, "band_gap_eV": 0.0, "states_at_fermi_level_per_eV_per_atom": 0.45, "unenhanced_sommerfeld_coefficient_mJ_per_K2_per_mol_of_atoms": 1.05, "density_g_per_cm3": 5.69, "volume_Å3_per_atom": 21.07, "magnetic_order": "none", "dimensions_of_bonding": 3, "is_polar": false, "nearest_neighbours_Å": {"Si–Se": 2.29, "Cu–Se": 2.4, "Pd–Se": 2.51}, "neighbours": {"Cu": "4 Se at 2.40 Å [CuSe₄ tetrahedron, angles 107 to 115°]", "Pd": "4 Se at 2.51 Å [PdSe₄ tetrahedron, angles 106 to 118°]", "Si": "4 Se at 2.29 Å [SiSe₄ tetrahedron]", "Se": "1 Si at 2.29 Å, 2 Cu at 2.40 Å and 1 Pd at 2.51 Å"}, "shortest_distances_of_other_pairs_Å": {"Cu–Pd": 3.85, "Cu–Si": 3.85}, "lowest_mixture_of_other_formulas": [{"formula": "Cu3SiSe4", "space_group": "I-42m", "share_of_atoms": 0.667, "formation_energy_eV_per_atom": -0.36, "structure_is_from": "OQMD"}, {"formula": "PdSiSe3", "space_group": "C2/m", "share_of_atoms": 0.156, "formation_energy_eV_per_atom": -0.476, "structure_is_from": "Alexandria"}, {"formula": "PdSe", "space_group": "P4_2/m", "share_of_atoms": 0.146, "formation_energy_eV_per_atom": -0.389, "structure_is_from": "the Materials Project"}, {"formula": "Pd2Si", "space_group": "P-62m", "share_of_atoms": 0.031, "formation_energy_eV_per_atom": -0.683, "structure_is_from": "the Materials Project"}], "energy_above_that_mixture_meV_per_atom": 90}, "structure": {"cell": {"a": 5.706, "c": 10.357}, "sites": [["Cu", "4d", 0, 0.5, 0.25], ["Pd", "2a", 0, 0, 0], ["Si", "2b", 0, 0, 0.5], ["Se", "8i", 0.2344, 0.2344, 0.3747]], "relaxed_in": "r²SCAN", "before_relaxation": {"source": "a calculated one from the Alexandria database", "space_group": "I-42m", "cell": {"a": 5.734, "c": 10.573}, "sites": [["Cu", "4d", 0, 0.5, 0.25], ["Pd", "2a", 0, 0, 0], ["Si", "2b", 0, 0, 0.5], ["Se", "8i", 0.2356, 0.2356, 0.3746]]}}, "notes_on_the_results": {"notes": ["Through its 4 Se, Cu shares corners with 4 Cu (Cu–Se–Cu 114°), 4 Pd and 4 Si. Through its 4 Se, Pd shares corners with 8 Cu and 4 Si. Through its 4 Se, Si shares corners with 8 Cu and 4 Pd.", "The formation energy is relative to fcc Cu, fcc Pd (ferromagnetic in r²SCAN, unlike the real metal; the moments lower that metal by about 10 meV per Pd atom), diamond Si and trigonal Se.", "No lower state came from starting with parallel or opposed spins."]}, "run_times": {"relaxation_and_ground_state": ["The learned potential PET-MAD, first guess at the structure, which DFT may not use (8 atoms): 9 s on 4 vCPUs (Intel Xeon).", "r²SCAN single point, 8 runs: from 9 s (8 atoms, 200 k-points, light settings) to 40 s (8 atoms, 200 k-points, spin-polarised, light settings) on 4 vCPUs (Intel Xeon), summing to 3.2 min.", "r²SCAN single point (16 atoms, 108 k-points, spin-polarised, light settings): 14 s on 16 vCPUs (Intel Xeon).", "r²SCAN relaxation (8 atoms, 245 k-points, 6 steps): 26 s on 4 vCPUs (Intel Xeon).", "r²SCAN single point with band energies (8 atoms, 245 k-points, bands at 153 k-points): 25 s on 16 vCPUs (Intel Xeon).", "Together these used 26 vCPU-minutes."]}}